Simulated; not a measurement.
{"film": "amorphous In–Zn oxide (In:Zn = 1:5)", "defect": "one added H", "series": "Added H atoms in amorphous In–Zn oxide (In:Zn = 1:5), from site to site", "method": "Plane-wave PAW DFT in our DFT code, at the one k-point (¼, ¼, ¼) and at the film's own fixed lattice. r²SCAN found the structures, with the middle of a smooth cutoff at 330 eV in the searches and then at 540 eV. HSE06, DD-PBE0 and HISS are single points at those structures, at 510 eV. DD-PBE0 has 1/ε∞ = 0.253 of exact exchange, by the film's calculated ε∞, and HISS is a double range-separated hybrid. An even number of electrons was relaxed without spin, and then tested for a lower magnetic state in r²SCAN, but in the hybrids only at saddles with a narrow gap. \"HSE06, relaxed\" is no single point, but has each structure converged again in HSE06. At each charge DFT relaxed starting structures about the site, and for a full shell that stayed there a learned potential proposed more. The lowest form at the site was taken, which needn't be the lowest in the cell. Where hops were searched, it then settled, step by step, into any lower minimum that it reaches with its electrons kept, either over less than 0.2 eV or, if that minimum is no hop away, by a way no higher than its lowest hop. Values are for the settled form unless they say otherwise. H was searched throughout one sphere, of radius 3.5 Å about an O, so its forms lie at different places. At +1 it's a hydroxyl. At −1 it was searched as H⁻ on metal, and separately as a hydroxyl beside two electrons that metals trap within 4.2 Å of the H, and a level takes the lower of those in each method unless it says otherwise. That second search mostly began by drawing two metals together as the O between them made way. It had no learned potential, hops or settling, so how fast its form arises is unknown, and charge 0 wasn't started from it. A hop moves an O or H by over 1.5 Å to another site, or changes what an H is bonded to. It keeps any trapped electrons at every minimum and saddle on its way, and in r²SCAN has a barrier back of at least 0.15 eV. Its barrier is r²SCAN's highest saddle over the start, with no zero-point energy or correction for images. Where it has several, those within 0.1 eV of that one were tested too, and some lower ones, as where its prefactor is large. Its rate adds the waiting time over any of them that lengthens the wait by a quarter or more in some method. An untested one may still be the slowest. A rate is along that one way, and counts no time in any minimum but the start. A hop's end may fall further. A single hop may be undone, so these aren't the activation energies of diffusion. Climbing-image nudged elastic bands (NEBs) ran towards the likeliest neighbouring minima. A saddle was sought at each hump, and any that converged was relaxed down both sides, until saddles, or NEBs with no hump, joined the two ends, or a few rounds had run. The lowest hops found are given, with each sort of end in turn. Rates are from harmonic transition-state theory with quantum modes and no thermal expansion, times Skodje and Truhlar's tunnelling factor for a parabolic barrier. A prefactor is one saddle's rate divided by exp(−barrier/kT), so it includes the zero-point energy, which the barrier leaves out. Every method's rate has r²SCAN's prefactor, in which any other mode within 15 cm⁻¹ of zero counts as 15. The modes are the whole cell's, at the lower cutoff. Structures and charges are r²SCAN's. In, Ga and Zn count as bonded to O within 2.65, 2.35 and 2.5 Å, and to H within 2.45, 2.2 and 2.25. A bond to O is broken or made if it passes that by 0.15 Å on both sides. Coordinates are in Å from the O, the vacant site, the H or the middle of two H.", "film's_making": "The film is modelled by 6 cubic, periodic and stoichiometric cells of 150 atoms, with no surface and no hydrogen of their own. A learned potential cooled each from a melt, at 30 K/ps from 1,900 to 700 K, at no pressure. Most compositions were cooled more slowly, but those like this one then tend to crystallise. 2 more of this film's cells were dropped for beginning to crystallise. r²SCAN relaxed the cells to zero pressure, though a cube keeps a shear stress of about 1 GPa, and aged them: it put a vacancy (neutral, and +2) or a proton at each O, or a hydride beside each metal atom, relaxed, undid that and relaxed again, and kept any form that was over 0.04 eV lower with no O–O or metal–metal bond. A wider search can still find lower ones. A sputtered or ALD film isn't made so, and its structure may differ.", "known_errors": "At 34 sites r²SCAN's search was repeated with twice the effort and another seed. Of their 50 lowest barriers, 37 stayed within 0.05 eV. The rest moved by a median of 24%, and three several-fold, mostly as the defect began in another form. At the full cutoff and with opposite finite differences, 12 hops' r²SCAN prefactors moved by 0.08 of a decade (root mean square; 20%), but the harmonic approximation itself wasn't tested. Converged again in cells eight times as large, in r²SCAN at the lower cutoff, 61 barriers moved by 0.10 eV (root mean square; 12% of their mean), and most where the defect rearranges the film widely. Nine more had saddles whose filled level lay over r²SCAN's conduction edge or within 0.3 eV of it, and at least four of those ionised. Even with their electrons kept at the defect, the nine fell by 25% on average (17% in HSE06 at those structures), and two by over 75%. At the same structures, 31 r²SCAN barriers differed in VASP by 0.05 eV (root mean square; 6%). Against the RPA at the same structures, 36 barriers of defects with H were on average 12% lower in r²SCAN, and 7 to 8% in HSE06 and DD-PBE0, while HISS's scattered by 12%. For 24 of bare vacancies, the root mean square difference was 5% in HSE06 and DD-PBE0, 10% in r²SCAN and 14% in HISS. ", "lab_check": "We found no measurement of single hops in a film, or of H⁻'s, so only H⁺'s long-range diffusion was tested. For H⁺ in crystalline In₂O₃, HSE06's diffusivity at 450 °C was 6 times the measured one, within our bar of 30 times, but its activation energy was 44% (0.21 eV) too high, which misses our bar of 25%. In amorphous InGaZnO₄, HSE06's diffusivity (a geometric mean of eight cells) was off from four measured ones by a factor of 12 (from the logarithms' root mean square), within the bar of 30, being about 12 times too low at 100 °C and 19 times too high at 400. Its activation energy was 54% (0.44 eV) over the slope through those four, which misses the bar of 25%, and the other methods' were 46 to 68% over. The search was widened after the first comparison, in which HSE06 had a factor of 14 and 61%. The four are from one study, by way of a later paper's figure, of films rich in H whose ratio we took to be 1:1:1, and don't lie on one line: deuterium's slope up to 200 °C is 0.89 eV, and H's from 300 °C is 1.29. In crystalline ZnO, where we set no bar as measured slopes disagree, HSE06's diffusivity at 300 °C was about 85 times two measured ones, which traps may lower. Models of films' anneals and transistors' drift that were built on like calculations have missed their tests against measurements.", "cell": {"atoms": "In12 Zn60 O78", "side_Å": 12.31, "film's_density_g/cm³": 5.92}, "site": "cell 1, site 148, an O that was chosen at random, apart from its cell's others", "charges": [{"charge": "+1", "start": {"hydrogen_is": "a hydroxyl", "hydrogen": [{"nearest_O_Å": 0.969, "next_O_Å": 2.07, "between_those_O_Å": 2.98, "nearest_O's_metals": "Zn at 1.97 Å (5 O), Zn at 2.05 Å (5 O), Zn at 2.09 Å (5 O)", "Bader_charge_e": 0.57}]}, "search": "20 relaxations at neighbouring places, 40 NEBs and 48 saddles", "hops": [{"hop": "the proton moves to another O", "saddles_on_the_way": 1, "H_moves_Å": [2.78], "film's_change": {"furthest_move": "Zn by 0.36 Å"}, "saddle": {"its_unstable_mode_moves_most": "H", "hydrogen": [{"nearest_O_Å": 1.104, "next_O_Å": 1.4, "between_those_O_Å": 2.5, "nearest_O's_metals": "Zn at 2.02 Å (4 O), In at 2.12 Å (5 O), Zn at 2.28 Å (5 O)", "Bader_charge_e": 0.6}], "atoms_within_3.5_Å_of_the_moving_H_xyz": "H 0.00 0.00 0.00; O 0.81 -0.58 -0.47; O -0.96 0.84 0.59; Zn -1.07 1.33 -1.28; Zn -0.98 -2.00 -0.47; In 2.23 0.85 0.19; O -1.47 -0.51 -1.91; O 0.97 2.03 -1.61; Zn 1.33 -1.72 1.91; Zn -0.39 2.57 1.43; O 1.52 1.94 1.79; Zn 1.96 -1.40 -1.92; O 0.35 -3.02 0.74; O -0.16 -0.96 2.97; Zn -1.93 -1.44 2.22; O 2.94 -0.73 1.38; Zn 0.53 0.77 3.22; Zn -3.00 1.28 0.97", "imaginary_wavenumber_cm⁻¹": 295}, "end": {"hydrogen_is": "a hydroxyl", "hydrogen": [{"nearest_O_Å": 0.984, "next_O_Å": 1.64, "between_those_O_Å": 2.58, "nearest_O's_metals": "Zn at 1.95 Å (4 O), In at 2.12 Å (5 O)", "Bader_charge_e": 0.59}]}, "end_over_the_start_eV": {"r²SCAN": 0.41, "HSE06": 0.39, "DD-PBE0": 0.4, "HISS": 0.4, "HSE06, relaxed": 0.39}, "barrier_eV": {"r²SCAN": 0.74, "HSE06": 0.74, "DD-PBE0": 0.75, "HISS": 0.81, "HSE06, relaxed": 0.73}, "barrier's_range_across_methods": {"eV": 0.08, "percent_of_their_mean": 10}, "zero-point_change_eV": -0.11, "rates": {"100 °C": {"prefactor_THz": 61.0, "log10_of_the_rate_per_second": {"r²SCAN": 3.8, "HSE06": 3.8, "DD-PBE0": 3.7, "HISS": 2.9, "HSE06, relaxed": 3.9}, "range_in_decades": 1.0, "H's_rate_over_D's": 2.6}, "250 °C": {"prefactor_THz": 24.0, "log10_of_the_rate_per_second": {"r²SCAN": 6.2, "HSE06": 6.2, "DD-PBE0": 6.2, "HISS": 5.6, "HSE06, relaxed": 6.3}, "range_in_decades": 0.7, "H's_rate_over_D's": 2.1}, "400 °C": {"prefactor_THz": 15.0, "log10_of_the_rate_per_second": {"r²SCAN": 7.6, "HSE06": 7.6, "DD-PBE0": 7.6, "HISS": 7.1, "HSE06, relaxed": 7.7}, "range_in_decades": 0.6, "H's_rate_over_D's": 1.8}}}, {"hop": "the proton moves to another O", "saddles_on_the_way": 2, "H_moves_Å": [2.12], "film's_change": {"furthest_move": "Zn by 1.19 Å", "move_over_0.5_Å": "4 Zn and 2 O", "bonds_broken": "1 In–O and 4 Zn–O", "bonds_made": "5 Zn–O"}, "saddle": {"its_unstable_mode_moves_most": "H", "hydrogen": [{"nearest_O_Å": 1.213, "next_O_Å": 1.23, "between_those_O_Å": 2.44, "nearest_O's_metals": "Zn at 2.00 Å (4 O), Zn at 2.02 Å (4 O), Zn at 2.04 Å (4 O)", "Bader_charge_e": 0.61}], "atoms_within_3.5_Å_of_the_moving_H_xyz": "H 0.00 0.00 0.00; O -0.77 -0.36 0.86; O 0.67 0.48 -0.91; Zn -1.22 1.29 -0.98; Zn 0.20 -2.13 0.55; Zn -0.41 0.81 2.44; Zn 1.53 2.14 -0.17; O 1.86 -1.43 1.36; O 1.32 1.77 1.94; Zn 2.54 0.31 1.53; O -0.37 2.96 -0.36; Zn -2.76 -0.69 0.98; O -0.53 -2.81 -1.09; Zn 1.06 0.79 -2.82; O -3.04 0.87 -0.32; Zn 1.12 -2.23 -2.21; O -1.98 0.81 -2.76", "imaginary_wavenumber_cm⁻¹": 916}, "end": {"hydrogen_is": "a hydroxyl", "hydrogen": [{"nearest_O_Å": 0.967, "next_O_Å": 2.22, "between_those_O_Å": 3.08, "nearest_O's_metals": "Zn at 2.00 Å (4 O), Zn at 2.04 Å (4 O), Zn at 2.12 Å (5 O)", "Bader_charge_e": 0.57}]}, "end_over_the_start_eV": {"r²SCAN": 0.7, "HSE06": 0.76, "DD-PBE0": 0.76, "HISS": 0.83, "HSE06, relaxed": 0.76}, "barrier_eV": {"r²SCAN": 0.92, "HSE06": 0.93, "DD-PBE0": 0.94, "HISS": 0.98, "HSE06, relaxed": 0.94}, "barrier's_range_across_methods": {"eV": 0.06, "percent_of_their_mean": 7}, "zero-point_change_eV": -0.11, "other_saddles_that_slow_it": [{"over_r²SCAN's_highest_eV": {"r²SCAN": -0.1, "HSE06": -0.08, "DD-PBE0": -0.09, "HISS": -0.08}, "imaginary_wavenumber_cm⁻¹": 53, "zero-point_change_eV": -0.02, "prefactor_THz": {"100 °C": 2.1, "250 °C": 1.8, "400 °C": 1.7}}], "rates": {"100 °C": {"prefactor_THz": 50.0, "log10_of_the_rate_per_second": {"r²SCAN": 0.9, "HSE06": 0.6, "DD-PBE0": 0.6, "HISS": -0.1, "HSE06, relaxed": 0.6}, "range_in_decades": 1.0, "H's_rate_over_D's": 2.4}, "250 °C": {"prefactor_THz": 17.0, "log10_of_the_rate_per_second": {"r²SCAN": 4.0, "HSE06": 3.8, "DD-PBE0": 3.8, "HISS": 3.3, "HSE06, relaxed": 3.8}, "range_in_decades": 0.7, "H's_rate_over_D's": 1.9}, "400 °C": {"prefactor_THz": 9.3, "log10_of_the_rate_per_second": {"r²SCAN": 5.8, "HSE06": 5.6, "DD-PBE0": 5.6, "HISS": 5.2, "HSE06, relaxed": 5.6}, "range_in_decades": 0.5, "H's_rate_over_D's": 1.7}}, "notes": ["Its rates, and H's over D's (in r²SCAN), count the other saddle given too, while the barrier and the prefactor beside them are those of r²SCAN's highest alone. A height over it is from single points at both saddles, as the search left them, with spin tested only at a narrow gap. Relaxed HSE06 takes HSE06's."]}, {"hop": "the proton moves to another O", "saddles_on_the_way": 2, "at_the_highest": "H turns on its O", "H_moves_Å": [3.25], "film's_change": {"furthest_move": "Zn by 0.98 Å", "move_over_0.5_Å": "3 Zn and 1 O", "bonds_broken": "1 In–O and 4 Zn–O", "bonds_made": "2 Zn–O"}, "saddle": {"its_unstable_mode_moves_most": "H", "hydrogen": [{"nearest_O_Å": 0.975, "next_O_Å": 2.19, "between_those_O_Å": 2.89, "nearest_O's_metals": "Zn at 1.99 Å (5 O), Zn at 2.02 Å (5 O), Zn at 2.42 Å (5 O)", "Bader_charge_e": 0.53}], "atoms_within_3.5_Å_of_the_moving_H_xyz": "H 0.00 0.00 0.00; O 0.73 -0.40 0.51; Zn -1.53 0.18 1.17; Zn 1.39 -0.39 -1.36; O 0.13 1.52 -1.57; O -2.05 -0.22 -0.83; Zn 1.40 1.23 1.50; O -0.54 1.91 1.34; O 0.38 -1.90 -2.02; Zn -1.86 1.58 -1.57; Zn -1.46 -1.43 -2.29; O -1.23 -1.16 2.61; In 0.00 3.38 -0.15; Zn 1.03 -3.23 -0.53; O 1.98 2.82 0.42; Zn -0.12 -2.71 2.19; O 2.76 -1.95 -0.89", "imaginary_wavenumber_cm⁻¹": 226}, "end": {"hydrogen_is": "a hydroxyl", "hydrogen": [{"nearest_O_Å": 0.97, "next_O_Å": 2.35, "between_those_O_Å": 2.83, "nearest_O's_metals": "Zn at 2.00 Å (4 O), Zn at 2.11 Å (5 O), In at 2.33 Å (6 O)", "Bader_charge_e": 0.56}]}, "end_over_the_start_eV": {"r²SCAN": 0.83, "HSE06": 0.76, "DD-PBE0": 0.76, "HISS": 0.7, "HSE06, relaxed": 0.75}, "barrier_eV": {"r²SCAN": 1.16, "HSE06": 1.16, "DD-PBE0": 1.16, "HISS": 1.18, "HSE06, relaxed": 1.15}, "barrier's_range_across_methods": {"eV": 0.04, "percent_of_their_mean": 3}, "zero-point_change_eV": 0.0, "rates": {"100 °C": {"prefactor_THz": 13.0, "log10_of_the_rate_per_second": {"r²SCAN": -2.6, "HSE06": -2.5, "DD-PBE0": -2.6, "HISS": -2.9, "HSE06, relaxed": -2.3}, "range_in_decades": 0.5, "H's_rate_over_D's": 1.1}, "250 °C": {"prefactor_THz": 14.0, "log10_of_the_rate_per_second": {"r²SCAN": 2.0, "HSE06": 2.0, "DD-PBE0": 2.0, "HISS": 1.7, "HSE06, relaxed": 2.1}, "range_in_decades": 0.4, "H's_rate_over_D's": 1.2}, "400 °C": {"prefactor_THz": 15.0, "log10_of_the_rate_per_second": {"r²SCAN": 4.5, "HSE06": 4.5, "DD-PBE0": 4.5, "HISS": 4.3, "HSE06, relaxed": 4.6}, "range_in_decades": 0.3, "H's_rate_over_D's": 1.2}}}]}, {"charge": "−1", "start": {"hydrogen_is": "H on metal", "hydrogen": [{"nearest_O_Å": 2.54, "its_metals": "Zn at 1.64 Å (3 O), Zn at 1.71 Å (3 O)", "Bader_charge_e": -0.42}]}, "search": "22 relaxations at neighbouring places, 12 NEBs and 20 saddles", "ionising": "It can give electrons to the conduction band, as it becomes a hydroxyl. In r²SCAN the lowest such way found has its top 1.10 eV over the start. That is only an upper bound, and has no rate, since the band lies well over its true edge at this k-point.", "hops": [{"hop": "from H on metal to a hydroxyl", "saddles_on_the_way": 1, "H_moves_Å": [2.68], "film's_change": {"furthest_move": "Zn by 0.72 Å", "move_over_0.5_Å": "1 Zn and 1 O", "bonds_broken": "2 Zn–O", "bonds_made": "1 Zn–O"}, "saddle": {"its_unstable_mode_moves_most": "H", "hydrogen": [{"nearest_O_Å": 1.377, "next_O_Å": 2.74, "between_those_O_Å": 2.85, "nearest_O's_metals": "Zn at 2.01 Å (4 O), Zn at 2.03 Å (5 O), Zn at 2.08 Å (4 O), Zn at 2.24 Å (5 O)", "its_metals": "Zn at 1.75 Å (3 O), Zn at 1.84 Å (3 O), Zn at 2.16 Å (4 O)", "Bader_charge_e": -0.05}], "atoms_within_3.5_Å_of_the_moving_H_xyz": "H 0.00 0.00 0.00; O 0.44 -1.16 -0.60; Zn -1.70 0.27 0.30; Zn 0.64 1.52 0.83; Zn 0.37 0.27 -2.11; Zn 2.03 -1.14 0.65; Zn -0.33 -2.62 0.54; O -2.06 -1.69 0.66; O 1.93 0.45 1.96; O 0.77 -2.11 2.12; O 2.08 2.50 -0.10; O -1.40 0.11 -2.94; O 2.23 -0.13 -2.42; O 0.20 2.26 -2.42; Zn -1.97 1.81 -2.00; O -2.52 0.76 2.15; O -3.23 0.58 -0.93; Zn 3.05 1.17 -1.25", "imaginary_wavenumber_cm⁻¹": 1197}, "end": {"hydrogen_is": "a hydroxyl", "hydrogen": [{"nearest_O_Å": 0.964, "next_O_Å": 2.3, "between_those_O_Å": 2.71, "nearest_O's_metals": "Zn at 1.99 Å (4 O), Zn at 2.04 Å (5 O), Zn at 2.13 Å (5 O)", "Bader_charge_e": 0.53}], "trapped_electrons": {"of_the_highest_filled_level": "Zn with 3 O has 13% (and gains 0.43 e), Zn with 3 O has 13% (and gains 0.45 e), Zn with 3 O has 9% (and gains 0.30 e)", "closest_of_those_metals": "Zn–Zn at 2.57 Å, against 3.19 in the perfect film"}}, "end_over_the_start_eV": {"r²SCAN": 0.33, "HSE06": 0.3, "DD-PBE0": 0.31, "HISS": 0.46, "HSE06, relaxed": 0.3}, "barrier_eV": {"r²SCAN": 1.07, "HSE06": 1.14, "DD-PBE0": 1.16, "HISS": 1.39, "HSE06, relaxed": 1.15}, "barrier's_range_across_methods": {"eV": 0.32, "percent_of_their_mean": 27}, "zero-point_change_eV": -0.08, "rates": {"100 °C": {"prefactor_THz": 190.0, "log10_of_the_rate_per_second": {"HSE06": -1.2, "DD-PBE0": -1.4, "HISS": -4.5, "HSE06, relaxed": -1.2}, "range_in_decades": 3.4, "H's_rate_over_D's": 3.3}, "250 °C": {"prefactor_THz": 66.0, "log10_of_the_rate_per_second": {"HSE06": 2.8, "DD-PBE0": 2.6, "HISS": 0.4, "HSE06, relaxed": 2.8}, "range_in_decades": 2.4, "H's_rate_over_D's": 2.1}, "400 °C": {"prefactor_THz": 44.0, "log10_of_the_rate_per_second": {"HSE06": 5.1, "DD-PBE0": 5.0, "HISS": 3.2, "HSE06, relaxed": 5.1}, "range_in_decades": 1.9, "H's_rate_over_D's": 1.8}}, "notes": ["At the saddle, in r²SCAN, the highest filled level lies over the conduction edge or within 0.3 eV of it, so in a larger cell the band may take its electrons.", "At the end, in r²SCAN, the highest filled level lies over the conduction edge or within 0.3 eV of it, so in a larger cell the band may take its electrons."]}, {"hop": "H moves among the metals", "saddles_on_the_way": 1, "H_moves_Å": [3.26], "film's_change": {"furthest_move": "O by 1.38 Å", "move_over_0.5_Å": "6 O and 2 Zn", "bonds_broken": "1 In–O and 5 Zn–O", "bonds_made": "2 In–O and 5 Zn–O"}, "saddle": {"its_unstable_mode_moves_most": "H", "hydrogen": [{"nearest_O_Å": 2.23, "its_metals": "Zn at 1.62 Å (3 O), Zn at 1.81 Å (4 O)", "Bader_charge_e": -0.43}], "atoms_within_3.5_Å_of_the_moving_H_xyz": "H 0.00 0.00 0.00; Zn -0.30 -1.54 -0.41; Zn 0.36 1.78 0.01; O -0.79 1.35 -1.59; O 1.52 0.89 1.38; Zn 0.18 -0.20 2.32; Zn 2.27 -0.58 0.22; O -0.56 -1.89 1.55; O 1.53 -2.09 -0.83; Zn -2.80 0.01 -0.51; O -2.02 -1.59 -1.33; Zn 0.86 1.17 -2.55; O -0.96 2.88 0.92; O -2.79 0.86 1.34; O 1.78 2.65 -1.10; Zn -1.30 -0.89 -3.02; O 0.63 -0.74 -3.26; Zn -2.47 -1.78 1.73", "imaginary_wavenumber_cm⁻¹": 334}, "end": {"hydrogen_is": "H on metal", "hydrogen": [{"nearest_O_Å": 2.398, "its_metals": "Zn at 1.64 Å (3 O), Zn at 1.68 Å (3 O), Zn at 1.97 Å (4 O)", "Bader_charge_e": -0.44}]}, "end_over_the_start_eV": {"r²SCAN": 0.36, "HSE06": 0.42, "DD-PBE0": 0.42, "HISS": 0.49, "HSE06, relaxed": 0.41}, "barrier_eV": {"r²SCAN": 1.26, "HSE06": 1.28, "DD-PBE0": 1.29, "HISS": 1.35, "HSE06, relaxed": 1.28}, "barrier's_range_across_methods": {"eV": 0.09, "percent_of_their_mean": 7}, "zero-point_change_eV": -0.03, "rates": {"100 °C": {"prefactor_THz": 120.0, "log10_of_the_rate_per_second": {"HSE06": -3.2, "DD-PBE0": -3.3, "HISS": -4.1, "HSE06, relaxed": -3.2}, "range_in_decades": 1.0, "H's_rate_over_D's": 1.4}, "250 °C": {"prefactor_THz": 120.0, "log10_of_the_rate_per_second": {"HSE06": 1.8, "DD-PBE0": 1.7, "HISS": 1.1, "HSE06, relaxed": 1.8}, "range_in_decades": 0.7, "H's_rate_over_D's": 1.3}, "400 °C": {"prefactor_THz": 120.0, "log10_of_the_rate_per_second": {"HSE06": 4.5, "DD-PBE0": 4.5, "HISS": 4.0, "HSE06, relaxed": 4.5}, "range_in_decades": 0.5, "H's_rate_over_D's": 1.3}}, "notes": ["At the saddle, in r²SCAN, the highest filled level lies over the conduction edge or within 0.3 eV of it, so in a larger cell the band may take its electrons."]}]}], "note_on_the_runs": "A run of rough relaxations has up to four, with the time of all and the steps of the longest.", "run_times": ["rough r²SCAN relaxations of a search, in our DFT code, 11 runs (151 atoms): 284 to 1,293 s each on 4 vCPUs (AMD EPYC, Intel Xeon).", "rough r²SCAN bands, with their saddles and descents, in our DFT code, 52 runs (151 atoms): 117 to 4,199 s each on 8 vCPUs (AMD EPYC, Intel Xeon).", "r²SCAN saddle search and single point, in our DFT code, 6 runs (151 atoms): 170 to 1,043 s each on 8 vCPUs (AMD EPYC, Intel Xeon).", "single points in HSE06, DD-PBE0, HISS, with the search for lower states, in our DFT code, 8 runs (151 atoms): 35 to 121 s each on one H100.", "HSE06 saddle search and single point, in our DFT code, 3 runs (151 atoms): 25 to 36 s each on one H100.", "r²SCAN relaxation and single point, in our DFT code, 5 runs (151 atoms): 145 to 417 s each on 8 vCPUs (AMD EPYC, Intel Xeon).", "HSE06 relaxation and single point, in our DFT code, 4 runs (151 atoms): 21 to 23 s each on one H100.", "the whole cell's rough r²SCAN force constants, by finite differences, in our DFT code, 5 runs (151 atoms): 154 to 173 s each on one H100.", "single points in HSE06, DD-PBE0, HISS, with the search for lower states, in our DFT code, 2 runs (151 atoms): 667 to 755 s each on 16 vCPUs (AMD EPYC, Intel Xeon).", "HSE06 saddle search and single point, in our DFT code, 2 runs (151 atoms): 462 to 563 s each on 16 vCPUs (AMD EPYC).", "the whole cell's rough r²SCAN force constants, by finite differences, in our DFT code, 3 runs (151 atoms): 11,392 to 34,957 s each on 4 vCPUs (AMD EPYC, Intel Xeon).", "HSE06 relaxation and single point, in our DFT code (151 atoms): 580 s on 16 vCPUs (AMD EPYC).", "single points in r²SCAN, HSE06, DD-PBE0, HISS, with the search for lower states, in our DFT code, 2 runs (151 atoms): 45 to 46 s each on one H100."]}